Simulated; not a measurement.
{"formula": "AcFeO3", "space_group": "Imma", "property": "relaxed structure and formation energy", "method": {"name": "r²SCAN+U (U = 2.5 eV on Fe)", "program": "dft", "known_error": "On oxides and halides with a U in our tests, it missed measured formation enthalpies by 0.03 eV per atom and volumes by 1% on average."}, "notes": ["A learned potential took the relaxation's first steps, and DFT finished it. No distortion of lower symmetry was looked for, except any that an order of spins or orbitals brings, so the crystal may be unstable against one.", "The values with spin–orbit coupling rest on a further run, with no atom moved and the spins started along c. All the others leave it out.", "The hull is built from a list of measured and predicted phases of these elements, in the same method. Most of those were relaxed by a learned potential and then loosely by DFT, which in a few left the potential's cell as it was.", "The energies of the metals with a U, and of O₂, F₂ and Cl₂, each have a shift that is fitted to measured formation enthalpies.", "A label such as O1 counts that element's sites, in the structure's order.", "The formation energy is relative to Fe's fitted energy, fcc Ac and O₂'s fitted energy.", "Actinium has no stable isotope, so this crystal is radioactive.", "In our tests on oxides, the gap in r²SCAN with a U missed measured ones by 0.5 eV on average, and was about as often too wide as too narrow.", "r²SCAN+U can choose the wrong magnetic order, or give one to a crystal that really has none."], "caution": "Some of these results are doubtful; see the notes after them.", "values": {"formation_energy_eV_per_atom": -2.851, "energy_above_hull_meV_per_atom": 0, "band_gap_eV": 2.75, "gap_is_direct": false, "least_direct_gap_eV": 2.79, "density_g_per_cm3": 8.65, "volume_Å3_per_atom": 12.7, "magnetic_order": "antiferromagnetic", "kind_of_order_is_decided_in_this_method": true, "net_moment_μB_per_formula_unit": 0.0, "formation_energy_with_spin_orbit_eV_per_atom": -2.846, "band_gap_with_spin_orbit_eV": 2.75, "dimensions_of_bonding": 3, "is_polar": false, "nearest_neighbours_Å": {"Fe–O": 2.01, "Ac–O": 2.55}, "neighbours": {"Fe": "6 O at 2.01 Å [FeO₆ octahedron]", "Ac": "12 O at 2.55 to 3.13 Å [AcO₁₂ cuboctahedron]", "O1": "2 Fe at 2.01 Å (163° apart) and 4 Ac (1 at 2.55, 2 at 2.83 and 1 at 3.13 Å)", "O2": "2 Fe at 2.01 Å (167° apart) and 4 Ac (2 at 2.66 and 2 at 2.99 Å)"}, "shortest_distances_of_other_pairs_Å": {"Fe–Ac": 3.45, "Ac–Ac": 3.97, "Fe–Fe": 3.98}, "lowest_mixture_of_other_formulas": [{"formula": "Ac3FeO6", "space_group": "Cmc2_1", "share_of_atoms": 0.667, "formation_energy_eV_per_atom": -3.248, "structure_is_by_analogy": true}, {"formula": "Fe2O3", "space_group": "R-3c", "share_of_atoms": 0.333, "formation_energy_eV_per_atom": -1.703, "structure_is_from": "the Materials Project"}], "energy_above_that_mixture_meV_per_atom": -118}, "structure": {"cell": {"a": 5.627, "b": 7.953, "c": 5.674}, "sites": [["Fe", "4a", 0, 0, 0], ["Ac", "4e", 0, 0.25, 0.4974], ["O", "4e", 0, 0.25, 0.9463], ["O", "8g", 0.25, 0.0284, 0.25]], "relaxed_in": "r²SCAN+U (U = 2.5 eV on Fe)", "before_relaxation": {"source": "a calculated one from the Open Quantum Materials Database", "space_group": "Pnma", "cell": {"a": 5.63, "b": 7.97, "c": 5.655}, "sites": [["Fe", "4a", 0, 0, 0], ["Ac", "4c", 0.0174, 0.25, 0.4974], ["O", "4c", 0.4944, 0.25, 0.5564], ["O", "8d", 0.2265, 0.5295, 0.7272]]}}, "notes_on_the_results": {"notes": ["The crystal's relaxation began in space group Pnma with 20 atoms in the primitive cell, and ended within 0.03 Å of the higher symmetry of space group Imma.", "Through its 6 O, Fe shares faces with 8 Ac, and corners with 6 Fe (Fe–O–Fe 163 to 167°). Through its 12 O, Ac shares faces with 8 Fe and 6 Ac, and corners with 12 Ac.", "Another structure of this formula, one built by analogy with a form of PrFeO₃, in space group Pnma, lies 2 meV per atom above the crystal, which counts as a tie, and has nearly the same volume.", "Occupations of the d shells' natural orbitals, out of 1 for each spin, with U = 2.5 eV on Fe: Fe, majority 1.00 × 3, 0.99 × 2 and minority 0.28 × 2, 0.09 × 3.", "The band gap is indirect, from the zone-boundary point k = (0, 0.5, 0.5) to the zone-boundary point k = (0, 1, 0). The least direct gap lies at the zone-boundary point k = (0, 0.5, 0.5). Here k is in the reciprocal axes of the conventional cell."]}, "run_times": {"relaxation_and_ground_state": ["The learned potential PET-OMat, first guess at the structure, which DFT may not use (20 atoms): 11 s on 4 vCPUs (AMD EPYC).", "r²SCAN+U single point, 6 runs (20 atoms): from 41 s (72 k-points, light settings) to 1.8 min (72 k-points, spin-polarised, light settings) on 4 vCPUs (Intel Xeon), summing to 8.8 min.", "r²SCAN+U single point, 21 runs (spin-polarised): from 18 s (10 atoms, 300 k-points) to 1.8 min (40 atoms, 45 k-points, light settings) on 16 vCPUs (Intel Xeon), summing to 19 min.", "r²SCAN+U relaxation, 4 runs (20 atoms, spin-polarised): from 90 s (150 k-points, 2 steps) to 5.0 min (72 k-points, 13 steps) on 16 vCPUs (Intel Xeon), summing to 11 min.", "r²SCAN+U single point with band energies, 3 runs (10 atoms, 300 k-points, spin-polarised): from 13 s (bands at 10 k-points) to 42 s (bands at 143 k-points) on 16 vCPUs, summing to 82 s.", "r²SCAN+U single point with band energies (10 atoms, 48 k-points, bands at 12 k-points, spin-polarised): 38 s on 4 vCPUs (Intel Xeon).", "r²SCAN+U+SOC single point with band energies (10 atoms, 48 k-points, bands at 12 k-points): 31 s on 16 vCPUs (Intel Xeon).", "Together these used 9.3 vCPU-hours."]}}